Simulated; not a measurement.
{"series": "Ions by the loss of H from the hydrides E2H4 of groups 14 and 15, in the gas", "what_changes": "the element E", "about": "These values are gathered from the members' own records, and the series may have further members that aren't given here. A pair of members is compared in the methods that have both. The methods disagree on it if two put it in opposite orders, each by more than any stated margin, and it's otherwise too close to tell if one is within that margin. Signs are counted likewise. A percentage is null where the mean size is within the margin. Agreement between methods doesn't show that they're right.", "quantities": [{"quantity": "the threshold at 0 K of dissociative attachment, with the electron on what is lost, in eV", "methods_and_checks": ["A threshold is the least energy that an electron has to bring for the parts at rest, with no barrier or resonance calculated, and a negative one means that the step gives out energy. Single points in PySCF, in a triple-zeta basis with diffuse functions (quadruple zeta for CCSD(T)), on ωB97X-D3(BJ) structures, with a shared spin–orbit shift and, unless the value is vertical, zero-point energy. A member may never have been made. Each ion has the lowest form that any start reached. Other isomers weren't searched for, and may lie lower. Thresholds of attachment aren't checked against measurements."], "members": [{"member": "e⁻ + C2H4 → C2H3 + H⁻", "ωB97M-V": 3.94, "PBE0-D3(BJ)": 3.97, "r²SCAN-D4": 3.79, "B2GP-PLYP-D3(BJ)": 4.13, "CCSD(T)": 3.98}, {"member": "e⁻ + Si2H4 → Si2H3 + H⁻", "ωB97M-V": 2.51, "PBE0-D3(BJ)": 2.65, "r²SCAN-D4": 2.63, "B2GP-PLYP-D3(BJ)": 2.81, "CCSD(T)": 2.72}, {"member": "e⁻ + Ge2H4 → GeH2GeH + H⁻", "ωB97M-V": 1.94, "PBE0-D3(BJ)": 2.12, "r²SCAN-D4": 2.12, "B2GP-PLYP-D3(BJ)": 2.29, "CCSD(T)": 2.26}, {"member": "e⁻ + N2H4 → N2H3 + H⁻", "ωB97M-V": 2.66, "PBE0-D3(BJ)": 2.69, "r²SCAN-D4": 2.53, "B2GP-PLYP-D3(BJ)": 2.85, "CCSD(T)": 2.74}, {"member": "e⁻ + P2H4 → PH2PH + H⁻", "ωB97M-V": 2.58, "PBE0-D3(BJ)": 2.6, "r²SCAN-D4": 2.48, "B2GP-PLYP-D3(BJ)": 2.72, "CCSD(T)": 2.59}, {"member": "e⁻ + As2H4 → AsH2AsH + H⁻", "ωB97M-V": 2.27, "PBE0-D3(BJ)": 2.37, "r²SCAN-D4": 2.29, "B2GP-PLYP-D3(BJ)": 2.45, "CCSD(T)": 2.33}], "agreement": {"margin": 0.05, "all methods": {"on_each_member's_sign": {"agree": 6, "disagree": 0}, "on_each_pair's_order": {"agree": 12, "disagree": 2, "too_close_to_tell": 1}}, "PBE0-D3(BJ) against ωB97M-V": {"on_each_member's_sign": {"agree": 6, "disagree": 0}, "on_each_pair's_order": {"agree": 13, "disagree": 0, "too_close_to_tell": 2}, "mean_difference": 0.0833, "mean_absolute_difference_as_percent_of_the_mean_size": 3.1, "mean_absolute_difference_in_changes_between_members_as_percent_of_their_mean_size": 10.7}, "r²SCAN-D4 against ωB97M-V": {"on_each_member's_sign": {"agree": 6, "disagree": 0}, "on_each_pair's_order": {"agree": 12, "disagree": 2, "too_close_to_tell": 1}, "mean_difference": -0.01, "mean_absolute_difference_as_percent_of_the_mean_size": 4.4, "mean_absolute_difference_in_changes_between_members_as_percent_of_their_mean_size": 22.4}, "B2GP-PLYP-D3(BJ) against ωB97M-V": {"on_each_member's_sign": {"agree": 6, "disagree": 0}, "on_each_pair's_order": {"agree": 13, "disagree": 1, "too_close_to_tell": 1}, "mean_difference": 0.225, "mean_absolute_difference_as_percent_of_the_mean_size": 8.5, "mean_absolute_difference_in_changes_between_members_as_percent_of_their_mean_size": 12.5}, "CCSD(T) against ωB97M-V": {"on_each_member's_sign": {"agree": 6, "disagree": 0}, "on_each_pair's_order": {"agree": 13, "disagree": 1, "too_close_to_tell": 1}, "mean_difference": 0.12, "mean_absolute_difference_as_percent_of_the_mean_size": 4.5, "mean_absolute_difference_in_changes_between_members_as_percent_of_their_mean_size": 18.5}}}, {"quantity": "the threshold at 0 K of dissociative ionisation, in eV", "methods_and_checks": ["A threshold is the least energy that an electron has to bring for the parts at rest, with no barrier or resonance calculated, and a negative one means that the step gives out energy. Single points in PySCF, in a triple-zeta basis with diffuse functions (quadruple zeta for CCSD(T)), on ωB97X-D3(BJ) structures, with a shared spin–orbit shift and, unless the value is vertical, zero-point energy. A member may never have been made. Each ion has the lowest form that any start reached. Other isomers weren't searched for, and may lie lower. The check that follows covers only the members that are marked as within it. On 16 measured thresholds of dissociative ionisation (of halomethanes, three hydrides and three carbonyls), ωB97M-V is off by a mean of 0.25 eV (2.1%), which passes the limit of 3% that was set beforehand, as do its trends."], "members": [{"member": "e⁻ + C2H4 → C2H3⁺ + H + 2 e⁻", "note": "It's within the check.", "ωB97M-V": 13.15, "PBE0-D3(BJ)": 13.25, "r²SCAN-D4": 13.22, "B2GP-PLYP-D3(BJ)": 13.21, "CCSD(T)": 13.32}, {"member": "e⁻ + Si2H4 → Si2H3⁺ + H + 2 e⁻", "ωB97M-V": 10.6, "PBE0-D3(BJ)": 10.81, "r²SCAN-D4": 11.0, "B2GP-PLYP-D3(BJ)": 10.76, "CCSD(T)": 10.9}, {"member": "e⁻ + P2H4 → PH2PH⁺ + H + 2 e⁻", "ωB97M-V": 11.24, "PBE0-D3(BJ)": 11.22, "r²SCAN-D4": 11.2, "B2GP-PLYP-D3(BJ)": 11.12, "CCSD(T)": 11.19}, {"member": "e⁻ + As2H4 → AsH2AsH⁺ + H + 2 e⁻", "note": "It's within the check.", "ωB97M-V": 11.23, "PBE0-D3(BJ)": 11.14, "r²SCAN-D4": 11.19, "B2GP-PLYP-D3(BJ)": 11.04, "CCSD(T)": 11.07}], "agreement": {"margin": 0.05, "all methods": {"on_each_member's_sign": {"agree": 4, "disagree": 0}, "on_each_pair's_order": {"agree": 5, "disagree": 0, "too_close_to_tell": 1}}, "PBE0-D3(BJ) against ωB97M-V": {"on_each_member's_sign": {"agree": 4, "disagree": 0}, "on_each_pair's_order": {"agree": 5, "disagree": 0, "too_close_to_tell": 1}, "mean_difference": 0.05, "mean_absolute_difference_as_percent_of_the_mean_size": 0.9, "mean_absolute_difference_in_changes_between_members_as_percent_of_their_mean_size": 13.3}, "r²SCAN-D4 against ωB97M-V": {"on_each_member's_sign": {"agree": 4, "disagree": 0}, "on_each_pair's_order": {"agree": 5, "disagree": 0, "too_close_to_tell": 1}, "mean_difference": 0.0975, "mean_absolute_difference_as_percent_of_the_mean_size": 1.2, "mean_absolute_difference_in_changes_between_members_as_percent_of_their_mean_size": 18.7}, "B2GP-PLYP-D3(BJ) against ωB97M-V": {"on_each_member's_sign": {"agree": 4, "disagree": 0}, "on_each_pair's_order": {"agree": 5, "disagree": 0, "too_close_to_tell": 1}, "mean_difference": -0.0225, "mean_absolute_difference_as_percent_of_the_mean_size": 1.1, "mean_absolute_difference_in_changes_between_members_as_percent_of_their_mean_size": 16.1}, "CCSD(T) against ωB97M-V": {"on_each_member's_sign": {"agree": 4, "disagree": 0}, "on_each_pair's_order": {"agree": 5, "disagree": 0, "too_close_to_tell": 1}, "mean_difference": 0.065, "mean_absolute_difference_as_percent_of_the_mean_size": 1.5, "mean_absolute_difference_in_changes_between_members_as_percent_of_their_mean_size": 20.9}}}, {"quantity": "the threshold at 0 K of dissociative attachment, with the electron on what remains, in eV", "methods_and_checks": ["A threshold is the least energy that an electron has to bring for the parts at rest, with no barrier or resonance calculated, and a negative one means that the step gives out energy. Single points in PySCF, in a triple-zeta basis with diffuse functions (quadruple zeta for CCSD(T)), on ωB97X-D3(BJ) structures, with a shared spin–orbit shift and, unless the value is vertical, zero-point energy. A member may never have been made. Each ion has the lowest form that any start reached. Other isomers weren't searched for, and may lie lower. Thresholds of attachment aren't checked against measurements."], "members": [{"member": "e⁻ + C2H4 → C2H3⁻ + H", "ωB97M-V": 4.0, "PBE0-D3(BJ)": 4.03, "r²SCAN-D4": 4.01, "B2GP-PLYP-D3(BJ)": 4.04, "CCSD(T)": 4.03}, {"member": "e⁻ + Si2H4 → Si2H3⁻ + H", "ωB97M-V": 1.19, "PBE0-D3(BJ)": 1.12, "r²SCAN-D4": 1.15, "B2GP-PLYP-D3(BJ)": 1.22, "CCSD(T)": 1.18}, {"member": "e⁻ + P2H4 → PH2PH⁻ + H", "ωB97M-V": 1.79, "PBE0-D3(BJ)": 1.71, "r²SCAN-D4": 1.71, "B2GP-PLYP-D3(BJ)": 1.76, "CCSD(T)": 1.74}, {"member": "e⁻ + As2H4 → AsH2AsH⁻ + H", "ωB97M-V": 1.52, "PBE0-D3(BJ)": 1.48, "r²SCAN-D4": 1.51, "B2GP-PLYP-D3(BJ)": 1.49, "CCSD(T)": 1.48}], "agreement": {"margin": 0.05, "all methods": {"on_each_member's_sign": {"agree": 4, "disagree": 0}, "on_each_pair's_order": {"agree": 6, "disagree": 0}}, "PBE0-D3(BJ) against ωB97M-V": {"on_each_member's_sign": {"agree": 4, "disagree": 0}, "on_each_pair's_order": {"agree": 6, "disagree": 0}, "mean_difference": -0.04, "mean_absolute_difference_as_percent_of_the_mean_size": 2.6, "mean_absolute_difference_in_changes_between_members_as_percent_of_their_mean_size": 4.1}, "r²SCAN-D4 against ωB97M-V": {"on_each_member's_sign": {"agree": 4, "disagree": 0}, "on_each_pair's_order": {"agree": 6, "disagree": 0}, "mean_difference": -0.03, "mean_absolute_difference_as_percent_of_the_mean_size": 1.6, "mean_absolute_difference_in_changes_between_members_as_percent_of_their_mean_size": 3.4}, "B2GP-PLYP-D3(BJ) against ωB97M-V": {"on_each_member's_sign": {"agree": 4, "disagree": 0}, "on_each_pair's_order": {"agree": 6, "disagree": 0}, "mean_difference": 0.0025, "mean_absolute_difference_as_percent_of_the_mean_size": 1.5, "mean_absolute_difference_in_changes_between_members_as_percent_of_their_mean_size": 3.1}, "CCSD(T) against ωB97M-V": {"on_each_member's_sign": {"agree": 4, "disagree": 0}, "on_each_pair's_order": {"agree": 6, "disagree": 0}, "mean_difference": -0.0175, "mean_absolute_difference_as_percent_of_the_mean_size": 1.5, "mean_absolute_difference_in_changes_between_members_as_percent_of_their_mean_size": 3.1}}}]}